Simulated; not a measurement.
{"formula": "Sr2ZnSn3", "space_group": "Pmm2", "property": "Bader charges", "method": {"name": "r²SCAN, with Bader's analysis of the density", "program": "our DFT code", "known_error": "In our tests on over 100 crystals, our DFT code's and VASP's mean charges of an element differed by 0.01 e in the median, and by about 0.3 e at most, in perchlorates, where our DFT code's match a calculation with all the electrons."}, "notes": ["A Bader charge is not an oxidation state: in a salt it's usually smaller, and in an alloy it also counts how the atoms share the space.", "Our own script averages the atoms' charges, and gives any maximum of the density on a bond between two like atoms of a non-metal or metalloid to those atoms.", "Electrons between the atoms, as in an electride, count as an atom's unless the density has a maximum there.", "The values leave out spin–orbit coupling."], "values": {"mean_charges_e": {"Sr": 1.38, "Zn": -0.3, "Sn": -0.82}, "mean_basin_volumes_Å3": {"Sr": 21.9, "Zn": 25.2, "Sn": 37.9}}, "structure": {"cell": {"a": 4.707, "b": 4.8, "c": 8.081}, "sites": [["Sr", "1a", 0, 0, 0], ["Sr", "1c", 0.5, 0, 0.4881], ["Zn", "1b", 0, 0.5, 0.6722], ["Sn", "1b", 0, 0.5, 0.351], ["Sn", "1d", 0.5, 0.5, 0.1564], ["Sn", "1d", 0.5, 0.5, 0.8046]], "relaxed_in": "r²SCAN", "starting_structure": "a calculated one from the Alexandria database"}, "ground_state": {"method": "r²SCAN", "program": "our DFT code", "energy_above_hull_meV_per_atom": 77, "magnetic_order": "none"}, "run_times": {"this_property": ["Our DFT code, r²SCAN single point with Bader charges (6 atoms, 486 k-points): 52 s on 4 vCPUs (Intel Xeon)."]}}